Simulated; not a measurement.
{"material": "HfN on InP(110)", "family": "semiconductors under one contact", "design": {"semiconductor": "InP", "face": "(110)", "contact": "HfN"}, "name": "HfN on InP(110)", "semiconductor": "InP", "semiconductor_face": "(110)", "contact": "HfN", "contact_structure": "rock salt", "contact_space_group": "Fm-3m", "spin": "none, so any magnetic order is left out", "terminating_element": null, "segregated_element": null, "method": "Periodic cells of alternating semiconductor and contact, each with two interfaces and its own orientation of the contact, which takes the strain. The learned potential PET-MAD chose each cell's endings and arrangement. Our DFT code then relaxed all but the semiconductor's middle in r²SCAN (PAW, 480 eV). A barrier joins r²SCAN's Fermi level to the bulk's HSE06 band edges through the electrostatic potential in that middle, with spin–orbit coupling in the valence edge. It and the interface energy are means of the cell's two interfaces. The interface energy is against the bulk semiconductor and the strained contact, whose strain energy is the learned potential's, at the chemical potentials given, which are in the middle of any range that is left free, and against the pure element for any added atoms. That with no reservoir has each cell at the potentials that favour it least, of those that the two crystals allow. A relaxation has settled once its forces are under 0.12 eV/Å and the next step promises under 0.03 eV, or once they are under 0.35 eV/Å and two steps have gained under 0.03 eV.", "check_against_measurements": {"summary": "The calculated electron barriers were compared with 84 published values, for cleanly laid metals and a few silicides on 16 semiconductors, and their difference between two semiconductors under one contact was 0.42 eV off (root mean square), or 0.38 eV without two partly finished cases. Diamond, SiC, GaN and ZnO were then set aside, as their barriers had been 0.6 to 1.2 eV off in separate checks of changing the contact, and on the other eleven it was 0.30 eV off, against 0.58 eV for predicting none, with barriers that were 0.16 eV too low on average, and nearly 0.4 eV on ZnS, ZnTe and CdTe. The difference between two contacts on one III–V crystal was worse than predicting none, and so was that between two nitrides or other such compounds on Si or Ge. On Ge, counting a later comparison, six of the seven contacts that were calculated under 0.35 eV measure 0.49 to 0.60. The ordered alloys, InAs, GaSb, AlSb, AlP, BP, BAs, BeTe, CdSe, the polar faces of CdS, compound contacts on any of these but Si and Ge, hole barriers, interface energies and the effect of changing the face are unchecked.", "properties": {"electron barrier": {"bar": "missed, with an error in a change of 0.42 eV, against a bar of 0.40 and 1.50 for predicting no change, once two partly finished cases are counted", "least_change_taken_as_resolved": "0.45 eV"}}, "failed": {"a barrier's change between two contacts on one III–V crystal": "an error in a change of 0.22 eV, against a bar of 0.40 and 0.17 for predicting no change", "a barrier's change between two nitrides or other such compounds on Si or Ge": "an error in a change of 0.36 eV, against a bar of 0.40 and 0.26 for predicting no change"}}, "notes": ["every interface is clean and at 0 K; the search lets the outer 3 to 4 Å of each crystal mix, which for a reactive metal can take up most or all of the contact, as that may be only 11 Å thick", "the search is short and can miss the lowest arrangement, and the barriers have no image lowering or band bending", "the k-mesh is shifted to leave out the zone's centre, so states at a band's very edge aren't sampled; a negative barrier means that the Fermi level lies in the band, and its size is rough", "VASP supplied the band edges' small steps from the k-mesh to the true extrema, and the spin–orbit shift"], "caution": "Some of these results are doubtful; see the notes after them.", "electron_barrier_eV": 0.32, "hole_barrier_eV": 1.02, "hse06_band_gap_eV": 1.34, "interface_energy_J_per_m2": 1.41, "interface_energy_with_no_reservoir_J_per_m2": 2.23, "values_are": "means over the cells", "cells_without_a_result": 0, "barrier_standard_error_eV": 0.07, "barrier_standard_error_is": "from these cells' scatter", "chemical_potentials_against_the_elements_eV": {"In": -0.38, "P": -0.38, "Hf": -1.88, "N": -1.88}, "cells": [{"contact_face": "(111)", "contact_strains_percent": [3.8, -2.6], "area_angstrom2": 98.6, "formula": "Hf57In48N63P45", "electron_barrier_eV": 0.21, "hole_barrier_eV": 1.12, "interface_energy_J_per_m2": 1.56, "rough_electron_barriers_at_the_semiconductors_upper_and_lower_faces_from_the_field_in_its_middle_eV": [0.15, 0.28], "k_mesh": [4, 2, 1], "largest_force_eV_per_angstrom": 0.074, "relaxation_settled": true, "thickest_mixed_layer_angstrom": 0.6, "contact_atoms": 120, "contact_atoms_over_3.6_angstrom_from_the_semiconductors": 82, "structure_from_the_learned_potential": {"lattice_angstrom": [[8.349, 0.0, 0.0], [0.0, 11.807, 0.0], [-3.899, -2.769, 38.991]], "species": ["N", "N", "N", "N", "N", "N", "N", "N", "N", "N", "N", "Hf", "Hf", "Hf", "Hf", "Hf", "Hf", "Hf", "Hf", "Hf", "Hf", "Hf", "N", "N", "N", "N", "N", "N", "N", "N", "P", "P", "P", "Hf", "P", "In", "In", "In", "In", "P", "P", "In", "P", "In", "P", "In", "In", "P", "In", "In", "In", "In", "P", "P", "P", "In", "In", "In", "In", "P", "P", "P", "P", "In", "In", "In", "In", "P", "P", "P", "P", "In", "In", "In", "In", "P", "P", "P", "P", "In", "In", "In", "In", "P", "P", "P", "P", "In", "In", "In", "In", "P", "P", "P", "P", "In", "In", "In", "In", "P", "P", "P", "P", "P", "P", "In", "P", "In", "In", "In", "P", "In", "P", "In", "In", "P", "P", "In", "P", "In", "In", "In", "P", "In", "Hf", "N", "N", "N", "N", "N", "N", "N", "N", "N", "N", "N", "Hf", "Hf", "Hf", "Hf", "Hf", "Hf", "Hf", "Hf", "Hf", "Hf", "Hf", "N", "N", "N", "N", "N", "N", "N", "N", "N", "N", "N", "Hf", "Hf", "Hf", "Hf", "Hf", "Hf", "Hf", "Hf", "Hf", "Hf", "Hf", "N", "N", "N", "N", "N", "N", "N", "N", "N", "N", "N", "Hf", "Hf", "Hf", "Hf", "Hf", "Hf", "Hf", "Hf", "Hf", "Hf", "Hf", "N", "N", "N", "N", "N", "N", "N", "N", "N", "N", "N", "Hf", "Hf", "Hf", "Hf", "Hf", "Hf", "Hf", "Hf", "Hf", "Hf", "Hf"], "cartesian_positions_angstrom": [[5.638, 7.123, -15.77], [4.877, 3.85, -15.756], [7.966, 4.938, -15.76], [2.6, 6.027, -15.726], [6.385, 10.293, -15.684], [3.343, 9.236, -15.691], [0.343, 8.177, -15.702], [7.176, 1.725, -15.692], [4.136, 0.629, -15.655], [1.119, 11.383, -15.652], [1.835, 2.792, -15.673], [6.153, 5.304, -14.615], [0.847, 6.388, -14.418], [2.375, 0.993, -14.336], [3.933, 7.437, -14.374], [3.079, 4.256, -14.369], [5.463, 2.07, -14.323], [7.686, 11.7, -14.263], [6.958, 8.587, -14.268], [0.084, 3.249, -14.256], [4.661, 10.692, -14.143], [1.646, 9.659, -14.148], [8.157, 9.938, -13.367], [5.083, 8.83, -13.342], [4.383, 5.618, -13.355], [1.318, 4.661, -13.337], [6.585, 3.587, -13.324], [5.891, 0.279, -13.241], [2.11, 7.775, -13.216], [2.859, 11.046, -13.187], [7.25, 6.594, -12.577], [0.549, 1.418, -12.557], [3.649, 2.513, -12.566], [5.235, 4.37, -11.986], [2.466, 7.476, -11.555], [5.158, 7.823, -11.374], [0.909, 5.466, -11.329], [6.798, 0.6, -11.209], [2.66, 0.38, -11.155], [8.164, 10.575, -9.608], [4.056, 10.572, -9.518], [1.941, 9.057, -9.522], [4.299, 4.392, -9.5], [2.316, 2.683, -9.359], [0.166, 4.172, -9.34], [6.315, 2.738, -9.364], [6.181, 9.058, -9.176], [2.112, 7.44, -7.448], [4.205, 5.892, -7.355], [0.082, 5.879, -7.342], [8.313, 11.765, -7.326], [4.121, 11.784, -7.287], [6.31, 7.354, -7.29], [6.235, 1.43, -7.228], [2.053, 1.413, -7.194], [2.087, 2.952, -5.218], [2.087, 8.855, -5.218], [6.262, 2.952, -5.218], [6.262, 8.855, -5.218], [0.0, 10.331, -5.218], [0.0, 4.428, -5.218], [4.174, 10.331, -5.218], [4.174, 4.428, -5.218], [4.174, 5.904, -3.131], [4.174, 0.0, -3.131], [0.0, 5.904, -3.131], [0.0, 0.0, -3.131], [2.087, 1.476, -3.131], [2.087, 7.38, -3.131], [6.262, 1.476, -3.131], [6.262, 7.38, -3.131], [6.262, 8.855, -1.044], [6.262, 2.952, -1.044], [2.087, 8.855, -1.044], [2.087, 2.952, -1.044], [4.174, 4.428, -1.044], [4.174, 10.331, -1.044], [0.0, 4.428, -1.044], [0.0, 10.331, -1.044], [0.0, 0.0, 1.044], [0.0, 5.904, 1.044], [4.174, 0.0, 1.044], [4.174, 5.904, 1.044], [6.262, 7.38, 1.044], [6.262, 1.476, 1.044], [2.087, 7.38, 1.044], [2.087, 1.476, 1.044], [2.087, 2.952, 3.131], [2.087, 8.855, 3.131], [6.262, 2.952, 3.131], [6.262, 8.855, 3.131], [0.0, 10.331, 3.131], [0.0, 4.428, 3.131], [4.174, 10.331, 3.131], [4.174, 4.428, 3.131], [4.174, 5.904, 5.218], [4.174, 0.0, 5.218], [0.0, 5.904, 5.218], [0.0, 0.0, 5.218], [2.087, 1.476, 5.218], [2.087, 7.38, 5.218], [6.262, 1.476, 5.218], [6.262, 7.38, 5.218], [4.179, 10.306, 7.225], [8.323, 10.254, 7.26], [2.053, 2.956, 7.267], [4.163, 4.396, 7.276], [6.317, 3.004, 7.281], [2.11, 8.817, 7.331], [6.208, 8.781, 7.342], [0.023, 4.559, 7.477], [0.082, 11.677, 9.328], [2.14, 1.368, 9.311], [4.166, 11.63, 9.367], [4.077, 5.701, 9.476], [6.232, 1.455, 9.52], [6.023, 7.505, 9.57], [8.341, 6.284, 9.575], [2.243, 7.668, 9.656], [4.369, 9.144, 10.888], [2.407, 3.354, 10.893], [5.763, 3.717, 10.952], [8.35, 4.389, 11.305], [0.742, 9.577, 11.304], [6.437, 0.098, 11.805], [6.957, 10.208, 12.973], [0.122, 4.727, 12.989], [7.598, 1.357, 12.993], [4.804, 0.415, 13.018], [2.391, 2.576, 13.016], [0.867, 8.054, 13.023], [3.97, 9.022, 13.057], [1.623, 11.095, 13.075], [3.137, 5.776, 13.092], [6.208, 6.859, 13.124], [5.47, 3.63, 13.128], [2.885, 0.725, 13.887], [4.366, 7.162, 13.949], [7.366, 8.294, 13.964], [1.361, 6.207, 13.95], [0.542, 2.811, 13.948], [3.587, 4.002, 13.998], [6.632, 5.109, 14.068], [2.146, 9.357, 14.082], [5.138, 10.392, 14.172], [8.255, 11.491, 14.22], [5.897, 1.899, 14.22], [1.166, 1.169, 15.406], [1.867, 4.372, 15.43], [7.978, 6.537, 15.44], [3.41, 10.839, 15.465], [2.641, 7.571, 15.457], [7.239, 3.293, 15.458], [4.134, 2.206, 15.473], [5.706, 8.675, 15.488], [4.923, 5.447, 15.482], [0.372, 9.721, 15.504], [6.441, 0.059, 15.539], [7.703, 1.499, 16.816], [4.656, 0.425, 16.818], [1.64, 11.178, 16.809], [0.105, 4.717, 16.763], [5.428, 3.652, 16.812], [2.375, 2.566, 16.754], [0.857, 7.949, 16.792], [6.176, 6.89, 16.793], [3.139, 5.8, 16.782], [6.942, 10.096, 16.837], [3.899, 9.017, 16.81], [8.18, 11.505, 18.083], [5.13, 10.431, 18.078], [2.094, 9.363, 18.067], [0.597, 2.94, 18.048], [5.903, 1.845, 18.071], [2.864, 0.79, 18.065], [1.337, 6.143, 18.045], [6.661, 5.079, 18.052], [3.615, 3.996, 18.043], [7.416, 8.286, 18.069], [4.37, 7.212, 18.054], [7.139, 3.273, 19.364], [4.102, 2.2, 19.365], [1.062, 1.124, 19.363], [7.887, 6.496, 19.38], [4.855, 5.424, 19.372], [1.822, 4.355, 19.365], [0.299, 9.707, 19.391], [5.605, 8.631, 19.383], [2.578, 7.572, 19.379], [6.376, 0.043, 19.389], [3.33, 10.78, 19.382], [7.614, 1.454, 20.669], [4.58, 0.383, 20.682], [1.531, 11.125, 20.696], [0.018, 4.707, 20.678], [5.344, 3.623, 20.675], [2.303, 2.551, 20.658], [0.781, 7.916, 20.706], [6.098, 6.85, 20.706], [3.06, 5.788, 20.693], [6.846, 10.05, 20.711], [3.817, 8.992, 20.717], [6.561, 5.046, 21.958], [3.531, 3.974, 21.932], [0.477, 2.884, 21.906], [7.334, 8.262, 21.997], [4.302, 7.185, 21.984], [1.254, 6.115, 21.966], [8.089, 11.479, 21.99], [5.056, 10.417, 22.006], [2.006, 9.326, 21.988], [5.809, 1.809, 21.949], [2.778, 0.741, 21.934]]}, "structure_relaxed_in_r2scan": {"lattice_angstrom": [[8.349, 0.0, 0.0], [0.0, 11.807, 0.0], [-3.873, -2.75, 38.972]], "species": ["N", "N", "N", "N", "N", "N", "N", "N", "N", "N", "N", "Hf", "Hf", "Hf", "Hf", "Hf", "Hf", "Hf", "Hf", "Hf", "Hf", "Hf", "N", "N", "N", "N", "N", "N", "N", "N", "P", "P", "P", "Hf", "P", "In", "In", "In", "In", "P", "P", "In", "P", "In", "P", "In", "In", "P", "In", "In", "In", "In", "P", "P", "P", "In", "In", "In", "In", "P", "P", "P", "P", "In", "In", "In", "In", "P", "P", "P", "P", "In", "In", "In", "In", "P", "P", "P", "P", "In", "In", "In", "In", "P", "P", "P", "P", "In", "In", "In", "In", "P", "P", "P", "P", "In", "In", "In", "In", "P", "P", "P", "P", "P", "P", "In", "P", "In", "In", "In", "P", "In", "P", "In", "In", "P", "P", "In", "P", "In", "In", "In", "P", "In", "Hf", "N", "N", "N", "N", "N", "N", "N", "N", "N", "N", "N", "Hf", "Hf", "Hf", "Hf", "Hf", "Hf", "Hf", "Hf", "Hf", "Hf", "Hf", "N", "N", "N", "N", "N", "N", "N", "N", "N", "N", "N", "Hf", "Hf", "Hf", "Hf", "Hf", "Hf", "Hf", "Hf", "Hf", "Hf", "Hf", "N", "N", "N", "N", "N", "N", "N", "N", "N", "N", "N", "Hf", "Hf", "Hf", "Hf", "Hf", "Hf", "Hf", "Hf", "Hf", "Hf", "Hf", "N", "N", "N", "N", "N", "N", "N", "N", "N", "N", "N", "Hf", "Hf", "Hf", "Hf", "Hf", "Hf", "Hf", "Hf", "Hf", "Hf", "Hf"], "cartesian_positions_angstrom": [[5.648, 7.139, -15.752], [4.856, 3.826, -15.756], [7.976, 4.951, -15.768], [2.615, 6.045, -15.748], [6.384, 10.297, -15.696], [3.344, 9.243, -15.707], [0.335, 8.164, -15.724], [7.194, 1.715, -15.698], [4.151, 0.634, -15.663], [1.101, 11.369, -15.675], [1.86, 2.792, -15.693], [6.159, 5.291, -14.631], [0.851, 6.386, -14.435], [2.379, 1.011, -14.38], [3.942, 7.426, -14.388], [3.096, 4.28, -14.397], [5.457, 2.078, -14.333], [7.702, 11.71, -14.281], [6.973, 8.59, -14.276], [0.062, 3.26, -14.272], [4.682, 10.692, -14.153], [1.666, 9.664, -14.142], [8.174, 9.945, -13.383], [5.085, 8.836, -13.347], [4.385, 5.631, -13.348], [1.32, 4.65, -13.364], [6.599, 3.581, -13.306], [5.889, 0.277, -13.251], [2.1, 7.77, -13.243], [2.871, 11.045, -13.21], [7.242, 6.596, -12.598], [0.547, 1.415, -12.571], [3.645, 2.526, -12.584], [5.217, 4.368, -11.998], [2.429, 7.441, -11.565], [5.102, 7.79, -11.385], [0.855, 5.436, -11.359], [6.801, 0.622, -11.217], [2.674, 0.407, -11.186], [8.139, 10.562, -9.613], [4.038, 10.576, -9.52], [1.926, 9.057, -9.543], [4.335, 4.376, -9.487], [2.336, 2.68, -9.365], [0.189, 4.16, -9.327], [6.329, 2.728, -9.337], [6.161, 9.02, -9.207], [2.115, 7.449, -7.447], [4.207, 5.89, -7.367], [0.09, 5.879, -7.349], [8.309, 11.751, -7.343], [4.101, 11.793, -7.295], [6.309, 7.356, -7.286], [6.232, 1.408, -7.203], [2.036, 1.418, -7.184], [2.087, 2.952, -5.218], [2.087, 8.855, -5.218], [6.262, 2.952, -5.218], [6.262, 8.855, -5.218], [0.0, 10.331, -5.218], [0.0, 4.428, -5.218], [4.174, 10.331, -5.218], [4.174, 4.428, -5.218], [4.174, 5.904, -3.131], [4.174, 0.0, -3.131], [0.0, 5.904, -3.131], [0.0, 0.0, -3.131], [2.087, 1.476, -3.131], [2.087, 7.38, -3.131], [6.262, 1.476, -3.131], [6.262, 7.38, -3.131], [6.262, 8.855, -1.044], [6.262, 2.952, -1.044], [2.087, 8.855, -1.044], [2.087, 2.952, -1.044], [4.174, 4.428, -1.044], [4.174, 10.331, -1.044], [0.0, 4.428, -1.044], [0.0, 10.331, -1.044], [0.0, 0.0, 1.044], [0.0, 5.904, 1.044], [4.174, 0.0, 1.044], [4.174, 5.904, 1.044], [6.262, 7.38, 1.044], [6.262, 1.476, 1.044], [2.087, 7.38, 1.044], [2.087, 1.476, 1.044], [2.087, 2.952, 3.131], [2.087, 8.855, 3.131], [6.262, 2.952, 3.131], [6.262, 8.855, 3.131], [0.0, 10.331, 3.131], [0.0, 4.428, 3.131], [4.174, 10.331, 3.131], [4.174, 4.428, 3.131], [4.174, 5.904, 5.218], [4.174, 0.0, 5.218], [0.0, 5.904, 5.218], [0.0, 0.0, 5.218], [2.087, 1.476, 5.218], [2.087, 7.38, 5.218], [6.262, 1.476, 5.218], [6.262, 7.38, 5.218], [4.161, 10.302, 7.22], [8.306, 10.231, 7.23], [2.056, 2.95, 7.291], [4.156, 4.395, 7.267], [6.304, 3.023, 7.288], [2.096, 8.807, 7.357], [6.181, 8.765, 7.36], [0.019, 4.578, 7.497], [0.052, 11.676, 9.3], [2.128, 1.367, 9.342], [4.165, 11.643, 9.37], [4.008, 5.561, 9.569], [6.241, 1.429, 9.505], [5.94, 7.465, 9.575], [8.299, 6.319, 9.638], [2.206, 7.701, 9.706], [4.38, 9.167, 10.891], [2.342, 3.41, 10.881], [5.847, 3.752, 10.904], [8.353, 4.398, 11.334], [0.774, 9.628, 11.272], [6.45, 0.117, 11.815], [6.947, 10.22, 12.969], [0.119, 4.736, 13.03], [7.601, 1.36, 12.982], [4.803, 0.428, 12.996], [2.391, 2.587, 13.009], [0.875, 8.068, 13.029], [3.963, 9.041, 13.063], [1.631, 11.103, 13.068], [3.133, 5.799, 13.098], [6.209, 6.877, 13.135], [5.452, 3.644, 13.11], [2.898, 0.738, 13.872], [4.366, 7.185, 13.935], [7.365, 8.327, 13.971], [1.344, 6.23, 13.937], [0.536, 2.811, 13.975], [3.579, 4.017, 13.986], [6.619, 5.113, 14.061], [2.14, 9.378, 14.08], [5.142, 10.424, 14.187], [8.251, 11.51, 14.224], [5.899, 1.918, 14.208], [1.148, 1.181, 15.41], [1.881, 4.388, 15.434], [7.979, 6.526, 15.442], [3.395, 10.841, 15.452], [2.646, 7.593, 15.453], [7.234, 3.31, 15.436], [4.109, 2.21, 15.45], [5.706, 8.682, 15.485], [4.915, 5.455, 15.46], [0.352, 9.706, 15.486], [6.435, 0.054, 15.501], [7.655, 1.495, 16.79], [4.665, 0.42, 16.787], [1.642, 11.182, 16.771], [0.094, 4.703, 16.727], [5.437, 3.644, 16.783], [2.367, 2.558, 16.711], [0.848, 7.959, 16.772], [6.164, 6.891, 16.767], [3.149, 5.796, 16.767], [6.951, 10.122, 16.83], [3.899, 9.018, 16.783], [8.206, 11.521, 18.07], [5.119, 10.432, 18.072], [2.099, 9.374, 18.068], [0.612, 2.941, 18.021], [5.891, 1.856, 18.082], [2.876, 0.807, 18.056], [1.328, 6.155, 18.025], [6.665, 5.113, 18.046], [3.596, 3.988, 18.022], [7.416, 8.288, 18.051], [4.375, 7.23, 18.055], [7.167, 3.293, 19.328], [4.109, 2.227, 19.333], [1.06, 1.135, 19.335], [7.909, 6.505, 19.366], [4.849, 5.42, 19.325], [1.831, 4.385, 19.358], [0.303, 9.708, 19.372], [5.628, 8.638, 19.351], [2.594, 7.576, 19.346], [6.393, 0.051, 19.345], [3.336, 10.792, 19.366], [7.615, 1.473, 20.65], [4.594, 0.402, 20.64], [1.559, 11.143, 20.659], [0.022, 4.707, 20.653], [5.363, 3.639, 20.646], [2.319, 2.551, 20.607], [0.804, 7.917, 20.674], [6.122, 6.86, 20.665], [3.108, 5.814, 20.666], [6.86, 10.074, 20.7], [3.834, 9.007, 20.686], [6.587, 5.071, 21.936], [3.531, 3.984, 21.917], [0.53, 2.907, 21.898], [7.372, 8.3, 22.008], [4.34, 7.214, 21.981], [1.29, 6.122, 21.946], [8.147, 11.507, 21.966], [5.089, 10.452, 21.998], [2.02, 9.355, 21.984], [5.825, 1.818, 21.95], [2.812, 0.773, 21.947]]}}, {"contact_face": "(311)", "contact_strains_percent": [2.8, -5.8], "area_angstrom2": 98.6, "formula": "Hf49In43N54P47", "electron_barrier_eV": 0.19, "hole_barrier_eV": 1.15, "interface_energy_J_per_m2": 1.23, "rough_electron_barriers_at_the_semiconductors_upper_and_lower_faces_from_the_field_in_its_middle_eV": [0.29, 0.08], "depth_of_the_deepest_atom_whose_bonding_differs_from_the_bulks_angstrom": 4.5, "k_mesh": [4, 2, 1], "largest_force_eV_per_angstrom": 0.099, "relaxation_settled": true, "thickest_mixed_layer_angstrom": 0.0, "contact_atoms": 103, "contact_atoms_over_3.6_angstrom_from_the_semiconductors": 69, "structure_from_the_learned_potential": {"lattice_angstrom": [[4.174, 5.904, 0.0], [-12.523, 5.904, 0.0], [-4.685, 0.665, 36.705]], "species": ["N", "N", "N", "N", "N", "N", "Hf", "Hf", "Hf", "Hf", "Hf", "Hf", "N", "N", "N", "N", "N", "N", "Hf", "Hf", "Hf", "N", "Hf", "N", "Hf", "N", "N", "N", "N", "Hf", "Hf", "P", "P", "In", "P", "P", "In", "In", "P", "P", "In", "P", "In", "P", "In", "P", "In", "In", "P", "P", "In", "In", "In", "In", "In", "P", "P", "P", "P", "In", "In", "In", "In", "P", "P", "P", "P", "In", "In", "In", "In", "P", "P", "P", "P", "In", "In", "In", "In", "P", "P", "P", "P", "In", "In", "In", "In", "P", "P", "P", "P", "In", "In", "In", "In", "P", "P", "P", "P", "P", "P", "P", "In", "In", "In", "P", "In", "In", "P", "In", "In", "P", "In", "P", "P", "P", "In", "In", "P", "P", "Hf", "P", "Hf", "N", "Hf", "N", "N", "N", "N", "Hf", "Hf", "N", "Hf", "N", "N", "N", "N", "N", "N", "Hf", "Hf", "Hf", "Hf", "Hf", "Hf", "N", "N", "N", "N", "N", "N", "Hf", "Hf", "Hf", "Hf", "Hf", "Hf", "N", "N", "N", "N", "N", "N", "Hf", "Hf", "Hf", "Hf", "Hf", "Hf", "N", "N", "N", "N", "N", "N", "Hf", "Hf", "Hf", "Hf", "Hf", "Hf", "N", "N", "N", "N", "N", "N", "Hf", "Hf", "Hf", "Hf", "Hf", "Hf"], "cartesian_positions_angstrom": [[-8.617, 11.307, -15.7], [-7.179, 5.397, -15.598], [-0.944, 2.463, -15.632], [-1.586, 5.371, -15.522], [-2.225, 8.362, -15.446], [-7.846, 8.377, -15.466], [2.275, 6.517, -14.797], [-8.962, 6.497, -14.788], [-4.01, 9.415, -14.813], [-9.588, 9.519, -14.689], [-3.277, 6.477, -14.692], [-2.488, 3.54, -14.49], [-10.677, 7.714, -14.419], [1.173, 4.709, -14.365], [-5.141, 7.505, -14.302], [0.455, 7.601, -14.221], [-4.408, 4.632, -14.212], [-5.728, 10.503, -14.042], [-6.927, 8.665, -13.364], [-5.441, 2.776, -13.304], [-0.358, 5.605, -13.154], [-0.952, 0.856, -13.032], [-5.905, 5.819, -13.032], [-7.861, 6.643, -12.995], [0.37, 2.323, -12.998], [-1.206, 3.775, -12.944], [-2.128, 6.786, -12.952], [-7.135, 4.013, -12.959], [-8.627, 9.698, -12.876], [-8.832, 4.997, -12.137], [3.65, 5.349, -11.629], [-5.464, 7.983, -11.402], [-10.886, 6.802, -11.224], [-3.246, 6.499, -10.997], [-4.454, 3.917, -10.978], [1.044, 5.784, -10.943], [-2.309, 2.561, -10.021], [-2.261, 8.79, -9.578], [0.025, 4.373, -9.546], [-8.334, 4.605, -9.501], [-10.557, 8.536, -9.337], [-8.525, 10.106, -9.275], [-6.255, 9.0, -9.24], [-2.141, 1.588, -7.45], [0.075, 5.82, -7.372], [-1.935, 7.462, -7.348], [4.023, 5.853, -7.33], [-8.37, 5.894, -7.318], [-6.257, 7.37, -7.297], [-10.527, 7.237, -7.186], [-4.076, 6.23, -6.959], [-6.262, 8.855, -5.218], [-6.262, 2.952, -5.218], [-10.436, 8.855, -5.218], [-2.087, 2.952, -5.218], [-8.349, 4.428, -5.218], [-4.174, 4.428, -5.218], [-8.349, 10.331, -5.218], [0.0, 4.428, -5.218], [-8.349, 5.904, -3.131], [-4.174, 5.904, -3.131], [-12.524, 5.904, -3.131], [0.0, 5.904, -3.131], [-6.262, 7.38, -3.131], [-2.087, 7.38, -3.131], [-10.436, 7.38, -3.131], [-2.087, 1.476, -3.131], [-6.262, 8.855, -1.044], [-6.262, 2.952, -1.044], [-10.436, 8.855, -1.044], [-2.087, 2.952, -1.044], [-8.349, 4.428, -1.044], [-4.174, 4.428, -1.044], [-8.349, 10.331, -1.044], [0.0, 4.428, -1.044], [-8.349, 5.904, 1.044], [-4.174, 5.904, 1.044], [-12.524, 5.904, 1.044], [0.0, 5.904, 1.044], [-6.262, 7.38, 1.044], [-2.087, 7.38, 1.044], [-10.436, 7.38, 1.044], [-2.087, 1.476, 1.044], [-6.262, 8.855, 3.131], [-6.262, 2.952, 3.131], [-10.436, 8.855, 3.131], [-2.087, 2.952, 3.131], [-8.349, 4.428, 3.131], [-4.174, 4.428, 3.131], [-8.349, 10.331, 3.131], [0.0, 4.428, 3.131], [-8.349, 5.904, 5.218], [-4.174, 5.904, 5.218], [-12.524, 5.904, 5.218], [0.0, 5.904, 5.218], [-6.262, 7.38, 5.218], [-2.087, 7.38, 5.218], [-10.436, 7.38, 5.218], [-2.087, 1.476, 5.218], [-0.081, 4.275, 7.197], [-8.368, 10.305, 7.241], [-8.262, 4.435, 7.282], [-6.216, 8.913, 7.28], [-10.438, 8.818, 7.296], [-2.224, 2.905, 7.308], [-4.184, 4.539, 7.428], [-2.02, 8.822, 7.445], [-0.321, 5.719, 9.222], [-2.336, 1.177, 9.232], [4.13, 5.885, 9.294], [-8.076, 5.984, 9.294], [-10.376, 7.218, 9.293], [-4.18, 6.211, 9.457], [-6.212, 7.722, 9.508], [-1.996, 7.538, 9.763], [-0.531, 3.844, 11.064], [-2.95, 2.691, 11.1], [2.018, 2.958, 11.174], [-8.383, 10.279, 11.291], [-7.599, 4.585, 11.358], [-5.791, 9.358, 11.746], [-3.656, 5.051, 11.757], [-6.061, 3.045, 12.861], [-0.058, 7.776, 12.862], [-1.037, 5.847, 12.928], [-5.408, 7.804, 12.952], [-4.806, 4.751, 13.028], [-10.948, 7.727, 13.074], [-6.006, 10.711, 13.188], [-6.509, 6.118, 13.325], [-11.928, 5.747, 13.39], [0.72, 4.978, 13.365], [-0.052, 3.054, 13.521], [-2.505, 7.075, 14.194], [-1.11, 1.17, 14.329], [-1.838, 4.06, 14.325], [-7.315, 4.04, 14.348], [-8.085, 6.922, 14.442], [-8.794, 10.046, 14.481], [-3.058, 2.184, 14.542], [-9.738, 8.16, 14.713], [-4.367, 8.117, 14.728], [-3.586, 5.181, 14.779], [1.971, 5.227, 14.888], [-9.17, 5.126, 14.884], [-5.356, 6.256, 15.508], [0.969, 3.288, 15.637], [-10.872, 6.257, 15.659], [-4.544, 3.315, 15.641], [0.308, 6.371, 15.752], [-5.947, 9.203, 15.771], [-7.073, 7.349, 16.342], [-7.768, 10.264, 16.347], [-0.133, 1.447, 16.356], [-0.827, 4.417, 16.335], [-1.531, 7.356, 16.212], [-6.374, 4.374, 16.3], [-8.865, 8.412, 16.984], [2.975, 5.488, 17.026], [-1.874, 2.549, 17.013], [-2.626, 5.488, 16.873], [-3.299, 8.418, 16.936], [-8.148, 5.456, 17.014], [-5.037, 9.503, 17.752], [-9.905, 6.561, 17.748], [1.919, 3.617, 17.759], [1.22, 6.595, 17.752], [-3.644, 3.628, 17.675], [-4.362, 6.568, 17.681], [-6.823, 10.596, 18.418], [0.816, 1.736, 18.386], [0.137, 4.712, 18.408], [-0.583, 7.664, 18.35], [-5.441, 4.687, 18.371], [-6.134, 7.629, 18.412], [-7.232, 5.753, 19.092], [-7.909, 8.716, 19.105], [3.906, 5.77, 19.085], [-0.954, 2.847, 19.098], [-1.685, 5.778, 19.0], [-2.378, 8.722, 19.031], [-8.958, 6.855, 19.839], [-9.675, 9.818, 19.842], [2.144, 6.876, 19.823], [-2.728, 3.925, 19.768], [-3.43, 6.864, 19.75], [-4.088, 9.816, 19.845], [-5.181, 7.957, 20.469], [-10.043, 4.998, 20.486], [-10.774, 7.916, 20.451], [1.057, 5.014, 20.522], [-3.836, 2.038, 20.474], [-4.505, 4.994, 20.441]]}, "structure_relaxed_in_r2scan": {"lattice_angstrom": [[4.174, 5.904, 0.0], [-12.523, 5.904, 0.0], [-4.646, 0.663, 36.728]], "species": ["N", "N", "N", "N", "N", "N", "Hf", "Hf", "Hf", "Hf", "Hf", "Hf", "N", "N", "N", "N", "N", "N", "Hf", "Hf", "Hf", "N", "Hf", "N", "Hf", "N", "N", "N", "N", "Hf", "Hf", "P", "P", "In", "P", "P", "In", "In", "P", "P", "In", "P", "In", "P", "In", "P", "In", "In", "P", "P", "In", "In", "In", "In", "In", "P", "P", "P", "P", "In", "In", "In", "In", "P", "P", "P", "P", "In", "In", "In", "In", "P", "P", "P", "P", "In", "In", "In", "In", "P", "P", "P", "P", "In", "In", "In", "In", "P", "P", "P", "P", "In", "In", "In", "In", "P", "P", "P", "P", "P", "P", "P", "In", "In", "In", "P", "In", "In", "P", "In", "In", "P", "In", "P", "P", "P", "In", "In", "P", "P", "Hf", "P", "Hf", "N", "Hf", "N", "N", "N", "N", "Hf", "Hf", "N", "Hf", "N", "N", "N", "N", "N", "N", "Hf", "Hf", "Hf", "Hf", "Hf", "Hf", "N", "N", "N", "N", "N", "N", "Hf", "Hf", "Hf", "Hf", "Hf", "Hf", "N", "N", "N", "N", "N", "N", "Hf", "Hf", "Hf", "Hf", "Hf", "Hf", "N", "N", "N", "N", "N", "N", "Hf", "Hf", "Hf", "Hf", "Hf", "Hf", "N", "N", "N", "N", "N", "N", "Hf", "Hf", "Hf", "Hf", "Hf", "Hf"], "cartesian_positions_angstrom": [[-8.633, 11.306, -15.716], [-7.193, 5.393, -15.606], [-0.949, 2.468, -15.622], [-1.594, 5.381, -15.54], [-2.233, 8.362, -15.446], [-7.852, 8.387, -15.48], [2.267, 6.543, -14.819], [-8.975, 6.507, -14.817], [-3.994, 9.418, -14.81], [-9.595, 9.541, -14.706], [-3.277, 6.464, -14.697], [-2.485, 3.551, -14.508], [-10.676, 7.716, -14.44], [1.152, 4.693, -14.364], [-5.162, 7.512, -14.325], [0.429, 7.589, -14.23], [-4.435, 4.629, -14.211], [-5.727, 10.514, -14.067], [-6.94, 8.66, -13.383], [-5.426, 2.8, -13.316], [-0.369, 5.612, -13.159], [-0.952, 0.866, -13.061], [-5.932, 5.827, -13.042], [-7.886, 6.657, -13.012], [0.352, 2.341, -13.051], [-1.235, 3.796, -12.951], [-2.146, 6.794, -12.967], [-7.162, 4.018, -12.955], [-8.614, 9.723, -12.907], [-8.858, 5.026, -12.157], [3.607, 5.356, -11.663], [-5.451, 7.966, -11.424], [-10.919, 6.852, -11.235], [-3.22, 6.543, -11.0], [-4.447, 3.965, -10.98], [1.033, 5.74, -10.958], [-2.259, 2.605, -10.083], [-2.228, 8.832, -9.563], [0.032, 4.382, -9.514], [-8.348, 4.603, -9.51], [-10.565, 8.535, -9.335], [-8.516, 10.114, -9.307], [-6.254, 8.971, -9.263], [-2.121, 1.618, -7.467], [0.111, 5.846, -7.364], [-1.933, 7.467, -7.344], [4.019, 5.854, -7.35], [-8.38, 5.884, -7.328], [-6.27, 7.365, -7.288], [-10.524, 7.237, -7.175], [-4.076, 6.24, -6.954], [-6.262, 8.855, -5.218], [-6.262, 2.952, -5.218], [-10.436, 8.855, -5.218], [-2.087, 2.952, -5.218], [-8.349, 4.428, -5.218], [-4.174, 4.428, -5.218], [-8.349, 10.331, -5.218], [0.0, 4.428, -5.218], [-8.349, 5.904, -3.131], [-4.174, 5.904, -3.131], [-12.524, 5.904, -3.131], [0.0, 5.904, -3.131], [-6.262, 7.38, -3.131], [-2.087, 7.38, -3.131], [-10.436, 7.38, -3.131], [-2.087, 1.476, -3.131], [-6.262, 8.855, -1.044], [-6.262, 2.952, -1.044], [-10.436, 8.855, -1.044], [-2.087, 2.952, -1.044], [-8.349, 4.428, -1.044], [-4.174, 4.428, -1.044], [-8.349, 10.331, -1.044], [0.0, 4.428, -1.044], [-8.349, 5.904, 1.044], [-4.174, 5.904, 1.044], [-12.524, 5.904, 1.044], [0.0, 5.904, 1.044], [-6.262, 7.38, 1.044], [-2.087, 7.38, 1.044], [-10.436, 7.38, 1.044], [-2.087, 1.476, 1.044], [-6.262, 8.855, 3.131], [-6.262, 2.952, 3.131], [-10.436, 8.855, 3.131], [-2.087, 2.952, 3.131], [-8.349, 4.428, 3.131], [-4.174, 4.428, 3.131], [-8.349, 10.331, 3.131], [0.0, 4.428, 3.131], [-8.349, 5.904, 5.218], [-4.174, 5.904, 5.218], [-12.524, 5.904, 5.218], [0.0, 5.904, 5.218], [-6.262, 7.38, 5.218], [-2.087, 7.38, 5.218], [-10.436, 7.38, 5.218], [-2.087, 1.476, 5.218], [-0.09, 4.257, 7.184], [-8.37, 10.302, 7.239], [-8.26, 4.438, 7.279], [-6.215, 8.917, 7.286], [-10.441, 8.812, 7.302], [-2.238, 2.89, 7.316], [-4.184, 4.546, 7.433], [-2.017, 8.819, 7.451], [-0.338, 5.692, 9.213], [-2.339, 1.146, 9.225], [4.136, 5.867, 9.303], [-8.077, 5.99, 9.301], [-10.383, 7.22, 9.301], [-4.184, 6.212, 9.491], [-6.216, 7.737, 9.529], [-1.981, 7.542, 9.766], [-0.587, 3.838, 11.079], [-3.01, 2.67, 11.08], [1.974, 2.968, 11.189], [-8.389, 10.249, 11.299], [-7.596, 4.576, 11.35], [-5.786, 9.359, 11.779], [-3.663, 5.037, 11.769], [-6.052, 3.038, 12.895], [-0.046, 7.782, 12.873], [-1.035, 5.829, 12.945], [-5.43, 7.805, 12.97], [-4.816, 4.777, 13.054], [-10.957, 7.734, 13.08], [-6.006, 10.728, 13.203], [-6.549, 6.107, 13.312], [-11.94, 5.736, 13.369], [0.751, 4.978, 13.332], [-0.06, 3.058, 13.546], [-2.49, 7.091, 14.212], [-1.105, 1.19, 14.349], [-1.829, 4.089, 14.333], [-7.3, 4.073, 14.35], [-8.084, 6.936, 14.467], [-8.796, 10.066, 14.503], [-3.074, 2.21, 14.56], [-9.748, 8.16, 14.712], [-4.391, 8.127, 14.738], [-3.603, 5.204, 14.812], [1.94, 5.242, 14.889], [-9.187, 5.13, 14.92], [-5.355, 6.273, 15.546], [0.964, 3.304, 15.634], [-10.87, 6.281, 15.67], [-4.554, 3.334, 15.651], [0.314, 6.38, 15.758], [-5.952, 9.222, 15.789], [-7.061, 7.375, 16.337], [-7.771, 10.276, 16.347], [-0.116, 1.454, 16.366], [-0.84, 4.429, 16.357], [-1.513, 7.383, 16.25], [-6.372, 4.396, 16.305], [-8.873, 8.414, 17.0], [2.976, 5.499, 17.045], [-1.868, 2.562, 17.024], [-2.636, 5.499, 16.893], [-3.313, 8.436, 16.941], [-8.161, 5.461, 17.024], [-5.014, 9.514, 17.767], [-9.893, 6.574, 17.753], [1.944, 3.639, 17.75], [1.238, 6.619, 17.754], [-3.63, 3.638, 17.688], [-4.335, 6.576, 17.708], [-6.811, 10.598, 18.419], [0.825, 1.748, 18.402], [0.146, 4.72, 18.4], [-0.57, 7.669, 18.376], [-5.426, 4.7, 18.392], [-6.126, 7.632, 18.41], [-7.234, 5.748, 19.1], [-7.89, 8.721, 19.132], [3.924, 5.773, 19.107], [-0.942, 2.836, 19.126], [-1.677, 5.779, 19.011], [-2.355, 8.736, 19.039], [-8.931, 6.863, 19.859], [-9.657, 9.819, 19.859], [2.179, 6.885, 19.822], [-2.69, 3.946, 19.773], [-3.398, 6.872, 19.781], [-4.066, 9.807, 19.85], [-5.174, 7.948, 20.487], [-10.019, 4.997, 20.488], [-10.743, 7.912, 20.46], [1.078, 5.025, 20.518], [-3.812, 2.043, 20.487], [-4.496, 4.977, 20.472]]}}, {"contact_face": "(100)", "contact_strains_percent": [6.5, 0.4], "area_angstrom2": 98.6, "formula": "Hf54In50N51P48", "electron_barrier_eV": 0.5, "hole_barrier_eV": 0.83, "interface_energy_J_per_m2": 1.31, "k_mesh": [4, 2, 1], "largest_force_eV_per_angstrom": 0.089, "relaxation_settled": true, "thickest_mixed_layer_angstrom": 0.2, "contact_atoms": 105, "contact_atoms_over_3.6_angstrom_from_the_semiconductors": 66, "structure_from_the_learned_potential": {"lattice_angstrom": [[4.174, 5.904, 0.0], [-12.523, 5.904, 0.0], [-3.765, -0.507, 39.725]], "species": ["N", "N", "N", "N", "N", "N", "N", "N", "Hf", "Hf", "N", "Hf", "Hf", "Hf", "Hf", "Hf", "Hf", "Hf", "Hf", "Hf", "N", "N", "N", "N", "Hf", "Hf", "N", "Hf", "N", "N", "Hf", "Hf", "Hf", "Hf", "P", "P", "In", "P", "P", "In", "In", "In", "In", "P", "In", "In", "P", "In", "In", "P", "P", "P", "P", "In", "P", "In", "In", "In", "P", "In", "In", "In", "In", "P", "P", "P", "P", "In", "In", "In", "In", "P", "P", "P", "P", "In", "In", "In", "In", "P", "P", "P", "P", "In", "In", "In", "In", "P", "P", "P", "P", "In", "In", "In", "In", "P", "P", "P", "P", "In", "In", "In", "In", "P", "P", "P", "P", "P", "In", "In", "In", "P", "In", "P", "P", "P", "In", "P", "P", "In", "P", "In", "In", "In", "In", "In", "P", "In", "P", "P", "In", "Hf", "P", "Hf", "Hf", "N", "Hf", "Hf", "N", "Hf", "Hf", "N", "Hf", "N", "Hf", "N", "N", "N", "N", "Hf", "Hf", "Hf", "N", "N", "Hf", "Hf", "Hf", "N", "Hf", "N", "Hf", "N", "N", "Hf", "N", "N", "N", "N", "N", "N", "N", "N", "N", "N", "N", "N", "Hf", "Hf", "Hf", "Hf", "Hf", "Hf", "Hf", "Hf", "Hf", "N", "N", "N", "N", "N", "N", "N", "N", "N", "Hf", "Hf", "Hf", "Hf", "Hf", "Hf", "Hf", "Hf", "Hf"], "cartesian_positions_angstrom": [[-6.749, 7.765, -16.467], [-3.885, 3.748, -16.367], [-0.614, 3.107, -16.463], [-9.935, 8.383, -16.502], [-7.208, 4.465, -16.396], [3.081, 5.748, -16.471], [-3.505, 7.074, -16.331], [-0.154, 6.38, -16.374], [0.762, 1.124, -16.593], [-8.592, 6.462, -16.563], [-10.416, 5.106, -16.435], [-4.902, 9.084, -16.502], [-8.113, 9.72, -16.56], [-5.309, 5.692, -16.448], [-2.48, 1.772, -16.506], [1.242, 4.436, -16.53], [-1.609, 8.338, -16.355], [-2.037, 5.137, -16.353], [-0.506, 3.017, -14.338], [-3.732, 3.541, -14.256], [0.774, 1.169, -14.433], [-8.62, 6.53, -14.401], [-5.592, 5.959, -14.336], [-4.986, 9.088, -14.325], [-3.847, 7.182, -14.18], [-7.278, 4.625, -14.232], [-8.105, 9.671, -14.332], [-10.41, 5.15, -14.22], [1.329, 4.357, -14.28], [-2.361, 1.79, -14.246], [3.177, 5.666, -14.225], [0.11, 6.285, -14.163], [-9.96, 8.37, -14.204], [-6.842, 7.853, -14.186], [-1.673, 8.411, -13.584], [-1.996, 5.086, -13.557], [-2.196, 1.182, -11.723], [-10.168, 7.604, -11.598], [-6.33, 7.407, -11.57], [-8.353, 5.656, -11.516], [-12.04, 5.818, -11.537], [-4.007, 6.171, -11.239], [-0.806, 6.487, -11.058], [-0.04, 4.533, -9.462], [2.13, 3.097, -9.482], [-2.054, 8.672, -9.438], [-4.206, 4.431, -9.401], [-2.08, 2.983, -9.45], [-6.284, 8.82, -9.421], [-8.266, 10.436, -9.378], [-8.304, 4.296, -9.36], [-10.405, 7.454, -7.376], [-2.085, 1.506, -7.33], [-8.357, 5.879, -7.33], [-6.281, 7.367, -7.31], [0.019, 5.894, -7.294], [-4.193, 5.904, -7.29], [0.033, 0.072, -7.277], [-2.078, 7.345, -7.252], [-6.262, 8.855, -5.218], [-6.262, 2.952, -5.218], [-10.436, 8.855, -5.218], [-2.087, 2.952, -5.218], [-8.349, 4.428, -5.218], [-4.174, 4.428, -5.218], [-8.349, 10.331, -5.218], [0.0, 4.428, -5.218], [-8.349, 5.904, -3.131], [-4.174, 5.904, -3.131], [-12.524, 5.904, -3.131], [0.0, 5.904, -3.131], [-6.262, 7.38, -3.131], [-2.087, 7.38, -3.131], [-10.436, 7.38, -3.131], [-2.087, 1.476, -3.131], [-6.262, 8.855, -1.044], [-6.262, 2.952, -1.044], [-10.436, 8.855, -1.044], [-2.087, 2.952, -1.044], [-8.349, 4.428, -1.044], [-4.174, 4.428, -1.044], [-8.349, 10.331, -1.044], [0.0, 4.428, -1.044], [-8.349, 5.904, 1.044], [-4.174, 5.904, 1.044], [-12.524, 5.904, 1.044], [0.0, 5.904, 1.044], [-6.262, 7.38, 1.044], [-2.087, 7.38, 1.044], [-10.436, 7.38, 1.044], [-2.087, 1.476, 1.044], [-6.262, 8.855, 3.131], [-6.262, 2.952, 3.131], [-10.436, 8.855, 3.131], [-2.087, 2.952, 3.131], [-8.349, 4.428, 3.131], [-4.174, 4.428, 3.131], [-8.349, 10.331, 3.131], [0.0, 4.428, 3.131], [-8.349, 5.904, 5.218], [-4.174, 5.904, 5.218], [-12.524, 5.904, 5.218], [0.0, 5.904, 5.218], [-6.262, 7.38, 5.218], [-2.087, 7.38, 5.218], [-10.436, 7.38, 5.218], [-2.087, 1.476, 5.218], [-0.015, 4.366, 7.239], [-2.145, 8.881, 7.27], [-6.241, 8.895, 7.285], [-10.402, 8.875, 7.292], [-4.207, 4.404, 7.313], [-2.124, 2.937, 7.306], [-8.326, 10.379, 7.353], [-8.354, 4.507, 7.372], [-2.144, 7.293, 9.25], [-0.066, 5.778, 9.352], [-2.168, 1.388, 9.346], [-6.196, 7.457, 9.377], [-4.23, 5.83, 9.438], [-10.38, 7.473, 9.434], [-12.484, 5.959, 9.475], [-8.286, 6.001, 9.499], [-2.295, 8.492, 11.45], [-10.174, 9.033, 11.449], [-0.421, 3.956, 11.471], [-4.396, 4.347, 11.556], [-6.078, 8.753, 11.583], [-8.071, 10.518, 11.656], [-8.246, 4.71, 11.701], [-2.786, 2.198, 11.687], [-6.101, 4.678, 13.657], [-0.753, 5.329, 13.751], [-3.123, 4.235, 14.027], [-12.116, 5.687, 14.245], [-10.354, 7.071, 14.284], [-9.038, 5.214, 14.274], [0.825, 2.979, 14.211], [-4.174, 6.038, 14.338], [1.585, 6.314, 14.209], [-8.518, 8.481, 14.276], [-7.231, 6.53, 14.406], [-2.244, 7.496, 14.315], [2.664, 4.489, 14.365], [-5.415, 7.851, 14.387], [-3.592, 9.228, 14.466], [-6.67, 9.776, 14.462], [-0.82, 1.585, 14.367], [-4.835, 3.041, 14.42], [-0.744, 5.26, 16.396], [-4.475, 2.706, 16.488], [-1.246, 2.093, 16.426], [-2.639, 3.984, 16.332], [1.184, 6.552, 16.339], [-4.03, 5.907, 16.568], [-10.399, 7.129, 16.556], [-7.206, 6.521, 16.611], [-8.579, 8.481, 16.456], [2.587, 4.48, 16.543], [0.706, 3.222, 16.411], [-3.497, 9.238, 16.637], [-2.148, 7.267, 16.487], [-9.045, 5.214, 16.529], [-6.699, 9.755, 16.634], [-5.35, 7.84, 16.573], [-12.212, 5.768, 16.495], [-5.859, 4.625, 16.653], [-10.468, 7.2, 18.77], [-6.747, 9.828, 18.851], [-7.201, 6.534, 18.867], [-1.174, 1.948, 18.665], [2.533, 4.582, 18.753], [-4.443, 2.647, 18.75], [-0.718, 5.26, 18.672], [-3.488, 9.171, 18.875], [-3.97, 5.908, 18.822], [1.128, 6.576, 18.656], [0.635, 3.306, 18.684], [-12.297, 5.87, 18.745], [-2.089, 7.197, 18.761], [-2.578, 3.95, 18.699], [-5.363, 7.864, 18.856], [-5.828, 4.605, 18.887], [-8.597, 8.488, 18.778], [-9.061, 5.232, 18.833], [-12.317, 5.907, 20.946], [-8.612, 8.518, 20.994], [-9.079, 5.248, 21.054], [1.14, 6.565, 20.884], [0.674, 3.27, 20.921], [-2.098, 7.21, 20.992], [-2.57, 3.937, 20.94], [-5.353, 7.856, 21.11], [-5.811, 4.576, 21.129], [-0.711, 5.237, 20.939], [-1.195, 1.988, 20.918], [2.515, 4.599, 20.959], [-3.97, 5.903, 21.079], [-4.412, 2.619, 21.006], [-7.209, 6.544, 21.109], [-3.503, 9.176, 21.112], [-10.472, 7.224, 20.98], [-6.74, 9.808, 21.053]]}, "structure_relaxed_in_r2scan": {"lattice_angstrom": [[4.174, 5.904, 0.0], [-12.523, 5.904, 0.0], [-3.793, -0.486, 39.716]], "species": ["N", "N", "N", "N", "N", "N", "N", "N", "Hf", "Hf", "N", "Hf", "Hf", "Hf", "Hf", "Hf", "Hf", "Hf", "Hf", "Hf", "N", "N", "N", "N", "Hf", "Hf", "N", "Hf", "N", "N", "Hf", "Hf", "Hf", "Hf", "P", "P", "In", "P", "P", "In", "In", "In", "In", "P", "In", "In", "P", "In", "In", "P", "P", "P", "P", "In", "P", "In", "In", "In", "P", "In", "In", "In", "In", "P", "P", "P", "P", "In", "In", "In", "In", "P", "P", "P", "P", "In", "In", "In", "In", "P", "P", "P", "P", "In", "In", "In", "In", "P", "P", "P", "P", "In", "In", "In", "In", "P", "P", "P", "P", "In", "In", "In", "In", "P", "P", "P", "P", "P", "In", "In", "In", "P", "In", "P", "P", "P", "In", "P", "P", "In", "P", "In", "In", "In", "In", "In", "P", "In", "P", "P", "In", "Hf", "P", "Hf", "Hf", "N", "Hf", "Hf", "N", "Hf", "Hf", "N", "Hf", "N", "Hf", "N", "N", "N", "N", "Hf", "Hf", "Hf", "N", "N", "Hf", "Hf", "Hf", "N", "Hf", "N", "Hf", "N", "N", "Hf", "N", "N", "N", "N", "N", "N", "N", "N", "N", "N", "N", "N", "Hf", "Hf", "Hf", "Hf", "Hf", "Hf", "Hf", "Hf", "Hf", "N", "N", "N", "N", "N", "N", "N", "N", "N", "Hf", "Hf", "Hf", "Hf", "Hf", "Hf", "Hf", "Hf", "Hf"], "cartesian_positions_angstrom": [[-6.724, 7.743, -16.471], [-3.872, 3.733, -16.39], [-0.585, 3.068, -16.467], [-9.925, 8.37, -16.513], [-7.211, 4.475, -16.395], [3.098, 5.725, -16.471], [-3.506, 7.076, -16.338], [-0.099, 6.33, -16.411], [0.795, 1.092, -16.578], [-8.574, 6.438, -16.545], [-10.397, 5.08, -16.426], [-4.891, 9.07, -16.476], [-8.078, 9.702, -16.556], [-5.34, 5.776, -16.428], [-2.436, 1.701, -16.497], [1.284, 4.381, -16.536], [-1.629, 8.371, -16.337], [-2.028, 5.141, -16.342], [-0.505, 3.01, -14.34], [-3.709, 3.509, -14.278], [0.784, 1.158, -14.421], [-8.612, 6.532, -14.388], [-5.573, 5.95, -14.306], [-4.972, 9.074, -14.312], [-3.804, 7.159, -14.176], [-7.282, 4.621, -14.219], [-8.1, 9.638, -14.343], [-10.406, 5.149, -14.179], [1.334, 4.342, -14.306], [-2.367, 1.781, -14.287], [3.184, 5.666, -14.224], [0.107, 6.27, -14.178], [-9.949, 8.36, -14.173], [-6.828, 7.849, -14.153], [-1.663, 8.427, -13.573], [-1.992, 5.072, -13.587], [-2.226, 1.049, -11.663], [-10.173, 7.617, -11.614], [-6.401, 7.421, -11.549], [-8.383, 5.647, -11.499], [-12.026, 5.793, -11.561], [-4.117, 6.149, -11.294], [-0.885, 6.578, -11.086], [-0.067, 4.54, -9.522], [2.105, 3.11, -9.489], [-2.055, 8.722, -9.414], [-4.198, 4.432, -9.417], [-2.082, 2.935, -9.471], [-6.326, 8.825, -9.401], [-8.296, 10.456, -9.369], [-8.336, 4.294, -9.333], [-10.414, 7.466, -7.386], [-2.106, 1.496, -7.323], [-8.37, 5.884, -7.319], [-6.288, 7.361, -7.307], [0.001, 5.865, -7.319], [-4.191, 5.899, -7.298], [0.023, 0.083, -7.264], [-2.085, 7.347, -7.252], [-6.262, 8.855, -5.218], [-6.262, 2.952, -5.218], [-10.436, 8.855, -5.218], [-2.087, 2.952, -5.218], [-8.349, 4.428, -5.218], [-4.174, 4.428, -5.218], [-8.349, 10.331, -5.218], [0.0, 4.428, -5.218], [-8.349, 5.904, -3.131], [-4.174, 5.904, -3.131], [-12.524, 5.904, -3.131], [0.0, 5.904, -3.131], [-6.262, 7.38, -3.131], [-2.087, 7.38, -3.131], [-10.436, 7.38, -3.131], [-2.087, 1.476, -3.131], [-6.262, 8.855, -1.044], [-6.262, 2.952, -1.044], [-10.436, 8.855, -1.044], [-2.087, 2.952, -1.044], [-8.349, 4.428, -1.044], [-4.174, 4.428, -1.044], [-8.349, 10.331, -1.044], [0.0, 4.428, -1.044], [-8.349, 5.904, 1.044], [-4.174, 5.904, 1.044], [-12.524, 5.904, 1.044], [0.0, 5.904, 1.044], [-6.262, 7.38, 1.044], [-2.087, 7.38, 1.044], [-10.436, 7.38, 1.044], [-2.087, 1.476, 1.044], [-6.262, 8.855, 3.131], [-6.262, 2.952, 3.131], [-10.436, 8.855, 3.131], [-2.087, 2.952, 3.131], [-8.349, 4.428, 3.131], [-4.174, 4.428, 3.131], [-8.349, 10.331, 3.131], [0.0, 4.428, 3.131], [-8.349, 5.904, 5.218], [-4.174, 5.904, 5.218], [-12.524, 5.904, 5.218], [0.0, 5.904, 5.218], [-6.262, 7.38, 5.218], [-2.087, 7.38, 5.218], [-10.436, 7.38, 5.218], [-2.087, 1.476, 5.218], [-0.018, 4.354, 7.23], [-2.128, 8.875, 7.279], [-6.229, 8.897, 7.276], [-10.404, 8.865, 7.294], [-4.194, 4.402, 7.315], [-2.122, 2.914, 7.319], [-8.325, 10.368, 7.349], [-8.342, 4.505, 7.376], [-2.115, 7.274, 9.265], [-0.027, 5.751, 9.342], [-2.138, 1.358, 9.361], [-6.184, 7.454, 9.353], [-4.219, 5.826, 9.444], [-10.388, 7.46, 9.44], [-12.465, 5.918, 9.483], [-8.269, 5.999, 9.508], [-2.252, 8.506, 11.438], [-10.255, 9.089, 11.424], [-0.485, 3.976, 11.494], [-4.368, 4.352, 11.57], [-6.034, 8.721, 11.578], [-8.081, 10.46, 11.697], [-8.23, 4.715, 11.724], [-2.724, 2.172, 11.71], [-6.101, 4.697, 13.593], [-0.748, 5.345, 13.768], [-3.123, 4.254, 14.009], [-12.123, 5.687, 14.216], [-10.364, 7.06, 14.286], [-9.044, 5.207, 14.273], [0.861, 2.975, 14.257], [-4.172, 6.032, 14.332], [1.57, 6.32, 14.237], [-8.533, 8.484, 14.305], [-7.212, 6.514, 14.405], [-2.25, 7.534, 14.296], [2.648, 4.497, 14.371], [-5.434, 7.843, 14.37], [-3.582, 9.241, 14.447], [-6.667, 9.777, 14.462], [-0.832, 1.599, 14.391], [-4.838, 3.073, 14.409], [-0.779, 5.338, 16.404], [-4.502, 2.756, 16.478], [-1.272, 2.134, 16.423], [-2.615, 3.978, 16.363], [1.184, 6.566, 16.367], [-4.003, 5.931, 16.569], [-10.386, 7.115, 16.563], [-7.179, 6.5, 16.606], [-8.568, 8.463, 16.474], [2.613, 4.46, 16.54], [0.714, 3.226, 16.444], [-3.496, 9.215, 16.625], [-2.142, 7.281, 16.475], [-9.055, 5.212, 16.541], [-6.702, 9.754, 16.614], [-5.362, 7.857, 16.558], [-12.2, 5.744, 16.52], [-5.869, 4.642, 16.662], [-10.472, 7.193, 18.777], [-6.742, 9.834, 18.85], [-7.204, 6.528, 18.872], [-1.176, 1.952, 18.659], [2.53, 4.589, 18.738], [-4.45, 2.667, 18.761], [-0.729, 5.272, 18.687], [-3.489, 9.186, 18.888], [-3.983, 5.906, 18.852], [1.131, 6.572, 18.662], [0.625, 3.314, 18.682], [-12.306, 5.874, 18.75], [-2.099, 7.22, 18.754], [-2.602, 3.977, 18.722], [-5.359, 7.851, 18.82], [-5.831, 4.619, 18.87], [-8.597, 8.492, 18.765], [-9.051, 5.227, 18.818], [-12.316, 5.905, 20.944], [-8.62, 8.525, 20.995], [-9.096, 5.258, 21.044], [1.126, 6.584, 20.895], [0.67, 3.254, 20.908], [-2.107, 7.222, 20.994], [-2.582, 3.941, 20.945], [-5.358, 7.873, 21.084], [-5.813, 4.569, 21.105], [-0.701, 5.214, 20.947], [-1.186, 1.969, 20.911], [2.495, 4.618, 20.949], [-4.008, 5.954, 21.078], [-4.424, 2.624, 21.01], [-7.201, 6.54, 21.126], [-3.521, 9.194, 21.111], [-10.483, 7.227, 20.97], [-6.732, 9.799, 21.061]]}}, {"contact_face": "(111)", "contact_strains_percent": [6.5, -2.1], "area_angstrom2": 73.9, "formula": "Hf41In42N45P41", "electron_barrier_eV": 0.36, "hole_barrier_eV": 0.98, "interface_energy_J_per_m2": 1.55, "rough_electron_barriers_at_the_semiconductors_upper_and_lower_faces_from_the_field_in_its_middle_eV": [0.3, 0.41], "k_mesh": [4, 2, 1], "largest_force_eV_per_angstrom": 0.082, "relaxation_settled": true, "thickest_mixed_layer_angstrom": 0.6, "contact_atoms": 86, "contact_atoms_over_3.6_angstrom_from_the_semiconductors": 57, "structure_from_the_learned_potential": {"lattice_angstrom": [[0.0, 5.904, 0.0], [-12.523, 0.0, 0.0], [4.118, 1.738, 42.947]], "species": ["N", "N", "N", "N", "N", "N", "N", "N", "Hf", "Hf", "Hf", "Hf", "Hf", "Hf", "Hf", "Hf", "N", "N", "N", "N", "N", "N", "N", "P", "P", "In", "In", "In", "In", "P", "In", "P", "In", "P", "P", "In", "P", "P", "In", "In", "In", "P", "In", "P", "P", "In", "In", "In", "In", "P", "P", "P", "In", "In", "In", "P", "P", "P", "In", "In", "In", "P", "P", "P", "In", "In", "In", "P", "P", "P", "In", "In", "In", "P", "P", "P", "In", "In", "In", "P", "P", "P", "In", "In", "P", "P", "In", "P", "P", "In", "P", "In", "In", "P", "In", "P", "In", "P", "P", "In", "In", "In", "In", "P", "Hf", "P", "P", "N", "N", "N", "N", "N", "N", "Hf", "Hf", "Hf", "Hf", "Hf", "Hf", "Hf", "Hf", "N", "N", "N", "N", "N", "N", "N", "N", "Hf", "Hf", "Hf", "Hf", "Hf", "Hf", "Hf", "Hf", "N", "N", "N", "N", "N", "N", "N", "N", "Hf", "Hf", "Hf", "Hf", "Hf", "Hf", "Hf", "Hf", "N", "N", "N", "N", "N", "N", "N", "N", "Hf", "Hf", "Hf", "Hf", "Hf", "Hf", "Hf", "Hf"], "cartesian_positions_angstrom": [[-5.246, 2.468, -17.635], [-2.128, 2.477, -17.621], [-8.368, 2.466, -17.612], [-6.802, -0.489, -17.617], [-3.679, -0.487, -17.607], [-11.509, 2.451, -17.576], [-0.554, 5.407, -17.566], [-9.935, 5.405, -17.557], [-9.93, 3.355, -16.274], [-6.782, 3.179, -16.158], [-3.69, 3.127, -16.094], [-0.59, 3.205, -16.126], [-11.502, 0.444, -16.09], [-8.354, 0.395, -16.122], [-5.236, 0.223, -16.043], [-2.118, 0.229, -16.022], [-0.585, 1.385, -15.274], [-5.246, 4.223, -15.216], [-9.892, 1.518, -15.248], [-6.779, 1.364, -15.28], [-3.689, 1.304, -15.236], [-2.168, 4.231, -15.165], [-8.301, 4.406, -15.173], [-11.532, 4.394, -14.446], [-8.056, 4.17, -13.475], [-5.452, 3.725, -13.041], [-1.968, 3.92, -12.988], [-10.066, 2.604, -13.289], [-0.278, 5.793, -11.578], [-2.158, 1.663, -11.595], [-4.152, 5.897, -11.498], [-6.159, 1.579, -11.601], [-8.274, 0.055, -11.564], [-10.564, 1.228, -11.35], [-0.02, 4.433, -9.386], [-2.105, 2.937, -9.368], [-8.311, 4.41, -9.484], [-4.149, 4.475, -9.345], [-6.203, 2.931, -9.41], [-10.454, 2.965, -9.399], [0.013, 5.911, -7.3], [-2.078, 1.469, -7.291], [-8.341, 5.874, -7.344], [-10.414, 1.478, -7.316], [-6.27, 1.478, -7.313], [-4.175, 5.927, -7.272], [-10.436, 2.952, -5.218], [-6.262, 2.952, -5.218], [-2.087, 2.952, -5.218], [0.0, 4.428, -5.218], [-8.349, 4.428, -5.218], [-4.174, 4.428, -5.218], [-8.349, 0.0, -3.131], [-4.174, 0.0, -3.131], [0.0, 0.0, -3.131], [-10.436, 1.476, -3.131], [-6.262, 1.476, -3.131], [-2.087, 1.476, -3.131], [-6.262, 2.952, -1.044], [-2.087, 2.952, -1.044], [-10.436, 2.952, -1.044], [-8.349, 4.428, -1.044], [-4.174, 4.428, -1.044], [0.0, 4.428, -1.044], [-4.174, 0.0, 1.044], [0.0, 0.0, 1.044], [-8.349, 0.0, 1.044], [-6.262, 1.476, 1.044], [-2.087, 1.476, 1.044], [-10.436, 1.476, 1.044], [-2.087, 2.952, 3.131], [-10.436, 2.952, 3.131], [-6.262, 2.952, 3.131], [-4.174, 4.428, 3.131], [0.0, 4.428, 3.131], [-8.349, 4.428, 3.131], [0.0, 0.0, 5.218], [-8.349, 0.0, 5.218], [-4.174, 0.0, 5.218], [-2.087, 1.476, 5.218], [-10.436, 1.476, 5.218], [-6.262, 1.476, 5.218], [-2.097, 2.985, 7.257], [-6.268, 2.953, 7.29], [-8.362, 4.421, 7.309], [-4.189, 4.429, 7.311], [-10.443, 2.939, 7.318], [-12.516, 4.442, 7.341], [-2.149, 1.446, 9.294], [-8.331, 5.901, 9.38], [-6.264, 1.473, 9.373], [-12.531, 0.068, 9.403], [-4.227, 5.82, 9.446], [-10.416, 1.506, 9.469], [-2.043, 2.956, 11.285], [-8.22, 4.373, 11.464], [-10.446, 3.106, 11.494], [-0.01, 4.598, 11.571], [-4.155, 4.4, 11.617], [-6.147, 2.689, 11.646], [-1.016, 1.116, 13.191], [-5.309, 0.263, 13.188], [-8.845, 0.029, 13.315], [-10.874, 1.609, 13.577], [-1.12, 4.182, 14.039], [-7.453, 2.054, 14.484], [-4.066, 2.056, 14.602], [-10.604, 2.058, 15.218], [-1.043, 2.328, 15.248], [-5.79, 5.034, 15.239], [-9.0, 5.01, 15.306], [-12.183, 4.93, 15.336], [-2.558, 4.931, 15.361], [-5.811, 3.144, 16.157], [-1.133, 0.388, 16.197], [-8.978, 3.127, 16.202], [-4.208, 0.068, 16.238], [-10.565, 0.096, 16.246], [-7.363, 0.11, 16.216], [-12.062, 3.111, 16.463], [-2.679, 3.091, 16.444], [-7.387, 4.008, 17.595], [-5.818, 1.067, 17.603], [-8.97, 1.069, 17.621], [-2.667, 1.064, 17.666], [-4.284, 4.025, 17.651], [-12.096, 1.058, 17.667], [-10.484, 4.064, 17.672], [-1.121, 3.996, 17.789], [-7.388, 2.07, 18.904], [-5.826, 5.007, 18.933], [-10.507, 2.063, 18.975], [-8.945, 5.025, 18.948], [-1.123, 2.061, 19.025], [-12.086, 5.037, 18.998], [-4.271, 2.057, 18.939], [-2.688, 5.029, 18.983], [-5.833, 3.087, 20.189], [-4.276, 6.045, 20.206], [-8.936, 3.091, 20.197], [-7.382, 6.057, 20.196], [-12.068, 3.099, 20.24], [-10.498, 6.048, 20.218], [-2.71, 3.094, 20.228], [-1.128, 6.028, 20.239], [-8.946, 1.168, 21.509], [-7.388, 4.115, 21.506], [-12.076, 1.157, 21.518], [-10.504, 4.115, 21.515], [-2.704, 1.155, 21.512], [-1.129, 4.106, 21.522], [-5.831, 1.167, 21.5], [-4.272, 4.114, 21.507], [-7.39, 2.176, 22.812], [-5.833, 5.136, 22.814], [-10.514, 2.183, 22.821], [-8.948, 5.138, 22.826], [-1.123, 2.173, 22.817], [-12.077, 5.13, 22.826], [-4.263, 2.18, 22.801], [-2.693, 5.13, 22.815], [-10.518, 6.164, 24.074], [-8.95, 3.198, 24.066], [-1.125, 6.163, 24.059], [-12.082, 3.191, 24.064], [-4.257, 6.164, 24.04], [-2.697, 3.189, 24.042], [-7.397, 6.165, 24.076], [-5.828, 3.194, 24.046]]}, "structure_relaxed_in_r2scan": {"lattice_angstrom": [[0.0, 5.904, 0.0], [-12.523, 0.0, 0.0], [4.13, 1.713, 42.957]], "species": ["N", "N", "N", "N", "N", "N", "N", "N", "Hf", "Hf", "Hf", "Hf", "Hf", "Hf", "Hf", "Hf", "N", "N", "N", "N", "N", "N", "N", "P", "P", "In", "In", "In", "In", "P", "In", "P", "In", "P", "P", "In", "P", "P", "In", "In", "In", "P", "In", "P", "P", "In", "In", "In", "In", "P", "P", "P", "In", "In", "In", "P", "P", "P", "In", "In", "In", "P", "P", "P", "In", "In", "In", "P", "P", "P", "In", "In", "In", "P", "P", "P", "In", "In", "In", "P", "P", "P", "In", "In", "P", "P", "In", "P", "P", "In", "P", "In", "In", "P", "In", "P", "In", "P", "P", "In", "In", "In", "In", "P", "Hf", "P", "P", "N", "N", "N", "N", "N", "N", "Hf", "Hf", "Hf", "Hf", "Hf", "Hf", "Hf", "Hf", "N", "N", "N", "N", "N", "N", "N", "N", "Hf", "Hf", "Hf", "Hf", "Hf", "Hf", "Hf", "Hf", "N", "N", "N", "N", "N", "N", "N", "N", "Hf", "Hf", "Hf", "Hf", "Hf", "Hf", "Hf", "Hf", "N", "N", "N", "N", "N", "N", "N", "N", "Hf", "Hf", "Hf", "Hf", "Hf", "Hf", "Hf", "Hf"], "cartesian_positions_angstrom": [[-5.246, 2.42, -17.618], [-2.146, 2.399, -17.616], [-8.358, 2.404, -17.601], [-6.799, -0.561, -17.607], [-3.685, -0.539, -17.603], [-11.522, 2.394, -17.572], [-0.564, 5.322, -17.569], [-9.94, 5.369, -17.554], [-9.931, 3.332, -16.363], [-6.795, 3.155, -16.145], [-3.685, 3.099, -16.101], [-0.589, 3.179, -16.175], [-11.502, 0.451, -16.128], [-8.369, 0.377, -16.123], [-5.246, 0.195, -16.044], [-2.122, 0.217, -16.029], [-0.59, 1.36, -15.29], [-5.24, 4.193, -15.207], [-9.898, 1.479, -15.24], [-6.786, 1.332, -15.29], [-3.696, 1.275, -15.255], [-2.169, 4.213, -15.175], [-8.324, 4.383, -15.18], [-11.535, 4.349, -14.479], [-8.094, 4.131, -13.473], [-5.506, 3.758, -13.016], [-1.605, 3.915, -13.064], [-10.098, 2.558, -13.328], [-0.3, 5.876, -11.457], [-2.18, 1.686, -11.659], [-4.179, 5.887, -11.556], [-6.166, 1.602, -11.575], [-8.268, 0.058, -11.577], [-10.554, 1.234, -11.326], [-0.026, 4.416, -9.356], [-2.134, 2.941, -9.408], [-8.305, 4.42, -9.484], [-4.158, 4.498, -9.359], [-6.196, 2.937, -9.393], [-10.435, 2.973, -9.396], [0.007, 5.916, -7.296], [-2.082, 1.482, -7.306], [-8.341, 5.88, -7.346], [-10.418, 1.482, -7.311], [-6.266, 1.475, -7.301], [-4.167, 5.924, -7.278], [-10.436, 2.952, -5.218], [-6.262, 2.952, -5.218], [-2.087, 2.952, -5.218], [0.0, 4.428, -5.218], [-8.349, 4.428, -5.218], [-4.174, 4.428, -5.218], [-8.349, 0.0, -3.131], [-4.174, 0.0, -3.131], [0.0, 0.0, -3.131], [-10.436, 1.476, -3.131], [-6.262, 1.476, -3.131], [-2.087, 1.476, -3.131], [-6.262, 2.952, -1.044], [-2.087, 2.952, -1.044], [-10.436, 2.952, -1.044], [-8.349, 4.428, -1.044], [-4.174, 4.428, -1.044], [0.0, 4.428, -1.044], [-4.174, 0.0, 1.044], [0.0, 0.0, 1.044], [-8.349, 0.0, 1.044], [-6.262, 1.476, 1.044], [-2.087, 1.476, 1.044], [-10.436, 1.476, 1.044], [-2.087, 2.952, 3.131], [-10.436, 2.952, 3.131], [-6.262, 2.952, 3.131], [-4.174, 4.428, 3.131], [0.0, 4.428, 3.131], [-8.349, 4.428, 3.131], [0.0, 0.0, 5.218], [-8.349, 0.0, 5.218], [-4.174, 0.0, 5.218], [-2.087, 1.476, 5.218], [-10.436, 1.476, 5.218], [-6.262, 1.476, 5.218], [-2.107, 2.99, 7.262], [-6.268, 2.945, 7.31], [-8.358, 4.429, 7.308], [-4.198, 4.436, 7.311], [-10.435, 2.946, 7.325], [-12.519, 4.441, 7.331], [-2.169, 1.446, 9.28], [-8.343, 5.906, 9.394], [-6.279, 1.48, 9.399], [-12.539, 0.09, 9.379], [-4.258, 5.809, 9.472], [-10.424, 1.527, 9.47], [-2.001, 2.949, 11.282], [-8.203, 4.393, 11.485], [-10.451, 3.149, 11.507], [-0.026, 4.656, 11.548], [-4.164, 4.335, 11.614], [-6.157, 2.623, 11.736], [-1.0, 1.14, 13.163], [-5.248, 0.171, 13.234], [-8.875, 0.053, 13.319], [-10.873, 1.625, 13.566], [-1.112, 4.228, 14.014], [-7.442, 2.072, 14.464], [-4.064, 2.041, 14.618], [-10.593, 2.093, 15.217], [-1.029, 2.405, 15.2], [-5.77, 5.062, 15.215], [-8.998, 5.041, 15.298], [-12.197, 4.987, 15.322], [-2.55, 4.969, 15.336], [-5.807, 3.148, 16.169], [-1.139, 0.457, 16.122], [-8.964, 3.147, 16.244], [-4.2, 0.062, 16.292], [-10.554, 0.109, 16.271], [-7.354, 0.107, 16.22], [-12.047, 3.161, 16.443], [-2.69, 3.144, 16.424], [-7.384, 4.046, 17.588], [-5.814, 1.112, 17.602], [-8.962, 1.116, 17.609], [-2.646, 1.094, 17.66], [-4.274, 4.07, 17.641], [-12.115, 1.101, 17.644], [-10.487, 4.121, 17.656], [-1.121, 4.012, 17.787], [-7.38, 2.104, 18.862], [-5.819, 5.042, 18.893], [-10.497, 2.126, 18.931], [-8.948, 5.097, 18.899], [-1.111, 2.08, 19.002], [-12.077, 5.082, 18.954], [-4.271, 2.104, 18.894], [-2.671, 5.088, 18.934], [-5.829, 3.089, 20.2], [-4.252, 6.029, 20.223], [-8.921, 3.085, 20.207], [-7.377, 6.058, 20.215], [-12.068, 3.102, 20.236], [-10.495, 6.043, 20.225], [-2.704, 3.075, 20.229], [-1.132, 6.025, 20.236], [-8.956, 1.124, 21.536], [-7.387, 4.081, 21.516], [-12.076, 1.127, 21.51], [-10.512, 4.061, 21.533], [-2.682, 1.115, 21.548], [-1.112, 4.088, 21.524], [-5.81, 1.148, 21.494], [-4.253, 4.062, 21.538], [-7.384, 2.104, 22.791], [-5.825, 5.089, 22.785], [-10.516, 2.142, 22.818], [-8.951, 5.082, 22.806], [-1.116, 2.133, 22.822], [-12.075, 5.114, 22.826], [-4.254, 2.113, 22.793], [-2.678, 5.084, 22.81], [-10.502, 6.096, 24.074], [-8.926, 3.131, 24.081], [-1.133, 6.076, 24.083], [-12.074, 3.108, 24.085], [-4.253, 6.089, 24.056], [-2.708, 3.133, 24.066], [-7.376, 6.075, 24.09], [-5.822, 3.082, 24.085]]}}], "notes_on_the_results": {"notes": ["in cell 2 the two interfaces together are rich in the semiconductor's anions, as the search could choose among a face's endings and add atoms; a real contact with fewer to draw on could have another barrier", "at electron barriers under 0.09 eV the Fermi level is inside r²SCAN's own conduction band, whose electrons may hold the barrier up", "the search could add or remove atoms at the chemical potentials given, as if from a reservoir, and the interface energy includes what that gained; had the two crystals been their only source, with pure elements left over, the same cells would give 2.23 J/m², or less if those elements reacted in turn"]}, "run_times": ["structure search with the learned potential PET-MAD, 7 runs (104 to 213 atoms): 592 to 1,251 s each on 16 vCPUs (AMD EPYC).", "r²SCAN relaxation in our DFT code, 4 runs (169 to 213 atoms): 440 to 625 s each on 16 vCPUs (AMD EPYC, Intel Xeon).", "r²SCAN single point in our DFT code (213 atoms): 721 s on 60 vCPUs (Intel Xeon).", "r²SCAN single point in our DFT code, 2 runs (169 to 193 atoms): 215 to 230 s each on 16 vCPUs (AMD EPYC).", "r²SCAN single point in our DFT code (203 atoms): 119 s on 60 vCPUs (AMD EPYC)."]}